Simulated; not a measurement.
{"property": "binding of a point defect to a dislocation", "host": "Si", "host_structure": "diamond-cubic", "dislocation": "Lomer edge dislocation", "burgers_vector": "1/2⟨110⟩, 3.85 Å long", "line": "⟨110⟩", "glide_plane": "{001}", "form": "5/7 ring (rings as seen along the line)", "defect": "Fe in place of Si", "series": ["Substitutes for Si, and its vacancy, at the Lomer edge dislocation in Si, by defect", "Fe in place of Si at the dislocations of Si, by dislocation", "Substitutional Fe at the Lomer edge dislocation in diamond-cubic elements, by host"], "definition": "The defect's energy in the perfect crystal less that at its best place found at the core, each over the same cell without it, so that a positive value means attraction. The defect is defined by the atoms added and removed, and may take any shape. The main value has the Fermi level at the middle of each method's own gap, and on each side the charge that HSE06 makes stable there, among those found. The cores' own bands keep their filling.", "cell": "A periodic cell of 560 atoms, 15.4 Å long along the line, has two straight dislocations of opposite sign. Each lies 19 Å from the nearest other, and the cell was strained to cancel its mean stress, except along the line. One dislocation takes the defect.", "method": "Plane-wave PAW DFT in our DFT code, at 0 K, with no vibrations or spin–orbit coupling. Every run has a cutoff of 330 eV (the middle of its fade, and below the program's default for many elements) and Gaussian smearing of 0.01 eV. r²SCAN relaxed the structures, at its own lattice. The values in HSE06 and a dielectric-dependent r²SCAN hybrid (8.5% exact exchange, which is 1/ε∞ in r²SCAN) are single points on those. Each supercell's energy follows our DFT code's search for lower electronic states, magnetic ones included. The reference is a perfect supercell of 576 atoms with the same length along the line. Forces are under 0.02 eV/Å, at the k-point (¼, ¼, ¼). Charged cells have Kumagai and Oba's correction, with r²SCAN's static permittivity (a mean of 11.7), and the two cells are aligned by the potential at the atoms farthest from the cores. A charge counts only where our own test finds its carriers bound to the defect, and not spread through the cell or along a core. A carrier that only a hybrid's own relaxation would trap is missed.", "search": "At the core the learned potential PET-OMat made 65 relaxations, from unlike sites and from random leaps. At each charge of the main search another learned potential relaxed 45 starts. DFT relaxed 23 structures: the lowest of those and some sites picked for their strain or bonding, and at other charges its own lowest and some with a bond opened. The perfect crystal was searched likewise, with 10 in DFT.", "known_errors": "This kind of calculation missed its small check against measurements. In Si, r²SCAN binds neutral O 44% and neutral B 90% more strongly than measured, and neutral Au 53% more weakly, though measurements average over sites. A weaker check of sites, mostly against images of nitride alloys, passed with 9 of 10: in eight cases in GaN, AlN and diamond (four from one experiment) r²SCAN puts the solute on the observed side of the core, as its size alone would, and in GaN it picks the dislocation that gathers more Al, but not the one that gathers more Mg. Binding energies in other hosts, and the charge levels, are unchecked. In 15 repeats, a cell with 1.8 times the atoms changed r²SCAN's binding by 0.025 eV (3%) on average, and by up to 0.08 eV (20%) for a charged dopant in GaAs. In 5, a longer line changed it by 0.016 eV (1%) on average. In 29 random cases, two searches from different seeds, one twice as wide and neither with exchanges of atoms, gave main values within 0.05 eV in 25. For a vacancy and an interstitial in SiC they differed by 0.6 and 0.7 eV (19 and 66%). In 6 cases the energy at some charge differed by over 0.1 eV, so the other charges and the levels are less sure. On 67 bindings in 14 semiconductors, r²SCAN in VASP differed by 0.024 eV (2%) on average, and at most by 0.18 eV (43%), for Cu in InP. That leaves out five in which VASP ended in another spin state, and those in which it gave no value. In 58 tests of r²SCAN, PBEsol and RPBE on small cells, these settings gave forces within 0.5% of those at 600 eV with the default cores.", "doubts": ["Some of these results are doubtful; see the notes after them."], "charge": {"at_the_core": -1, "in_the_perfect_crystal": -1}, "binding_energy_eV": {"r²SCAN": 0.86, "HSE06": 1.08, "dielectric-dependent r²SCAN hybrid": 0.97}, "by_charge": {"+2": {"r²SCAN at the core": "leaves holes in a band", "r²SCAN in the perfect crystal": "4 Si at 2.38 Å, 2.0 μB, and metastable, as freeing carriers to a band gains 0.13 eV"}, "+1": {"r²SCAN at the core": "5 Si at 2.26–2.71 Å, 3.0 μB, but not stable while the clean core is neutral, so the core itself may hold these carriers"}, "−1": {"r²SCAN at the core": "4 Si at 2.47–2.56 Å, 5.0 μB", "r²SCAN in the perfect crystal": "4 Si at 2.37 Å, 5.0 μB", "binding_eV": {"r²SCAN": 0.86, "HSE06": 1.08}}, "−2": {"r²SCAN at the core": "4 Si at 2.43–2.51 Å, 4.0 μB", "r²SCAN in the perfect crystal": "leaves electrons in a band"}}, "charge_levels": {"about": "Transitions between the charges that count, in eV above the perfect crystal's valence edge, so with no shallow, hydrogen-like ones. HSE06 has only the charges that r²SCAN makes stable in or near its gap, at the core or in the crystal. The core's are given only within the window in which the clean core stays neutral, as judged by the clean array's bands and by opening a bond to trap two carriers.", "HSE06": {"crystal's_gap": 1.15, "in_the_perfect_crystal": {"+1/0": 0.11, "0/−1": 0.4}, "window": [0.23, 0.93], "at_the_core": {"0/−1": 0.41, "−1/−2": 0.74}, "binding_eV_with_the_Fermi_level_at_the_window's_ends": [1.09, 1.27]}}, "by_place": {"about": "r²SCAN's binding at each unlike place that it relaxed, with the charge 0 there and in the perfect crystal. It leaves out 1 where the defect didn't hold that charge or the other dislocation changed, which may be lower. ", "columns": ["x from the core's middle (Å)", "y", "the clean site's volume (% over the crystal's)", "nearest atoms", "binding (eV)"], "rows": [[-8.4, 0.9, 1.3, "4 Si at 2.38–2.46 Å"], [-5.3, 2.0, -0.7, "4 Si at 2.25–2.39 Å, with 2 μB, for 4 in the crystal"], [-2.2, 2.1, -7.1, "5 Si at 2.26–2.73 Å"], [-0.6, 4.3, -10.9, "4 Si at 2.23–2.38 Å"], [-1.6, 5.1, -10.9, "8 Si at 2.26–2.72 Å, with 2 μB, for 4 in the crystal"], [-9.6, -7.4, -0.1, "4 Si at 2.36–2.38 Å", 0.22, "between the dislocations"]]}, "structures_in_r²SCAN": {"about": "Of the main states. Atoms are given in Å from the guest, with z along the line, and at the core y normal to {001}. The crystal's nearest neighbours are 2.36 Å apart. A Löwdin charge depends on its basis, and suits only a comparison of the two places.", "clean_core": {"period_ang": 3.85, "in_7.70_ang_of_line": {"rings_of_3_4_5_or_7_atoms": {"5": 4, "7": 4}, "atoms_without_their_four_usual_neighbours": {}}, "shortest_and_longest_bonds_ang": {"Si–Si": [2.27, 2.56]}, "least_and_greatest_bond_angle_deg": [96, 129]}, "at_the_core": {"ang_from_the_core's_middle": 3.0, "side": "away from the extra half-plane (stretched)", "clean_site's_Voronoi_volume_percent_over_the_crystal's": 20.7, "clean_site's_neighbours": {"Si": 4}, "electron's_potential_energy_at_the_clean_site_over_the_far_atoms'_eV": -0.7, "nearest_atoms": "4 Si at 2.47–2.56 Å", "ang_off_its_site": 0.09, "host_atoms_that_moved_over_0.3_bonds": 0, "Lowdin_charge_e": 1.03, "moment_added_to_the_cell_muB": 5.0, "guest's_Hirshfeld_moment_muB": 3.71, "charge_correction_eV": 0.06, "atoms": ["Fe 0.00 0.00 0.00", "Si 0.00 -1.58 1.90", "Si 0.00 -1.58 -1.90", "Si -2.30 1.13 0.00", "Si 2.30 1.13 0.00", "Si 0.00 -0.10 3.82", "Si 0.00 -0.10 -3.82", "Si 1.96 -3.02 1.93", "Si -1.96 -3.02 1.93", "Si 1.96 -3.02 -1.93", "Si -1.96 -3.02 -1.93", "Si 2.69 2.48 1.91", "Si -2.69 2.48 1.91", "Si 2.69 2.48 -1.91", "Si -2.69 2.48 -1.91", "Si 4.18 -0.30 0.00", "Si -4.18 -0.30 0.00"]}, "in_the_perfect_crystal": {"nearest_atoms": "4 Si at 2.37 Å", "ang_off_its_site": 0.0, "host_atoms_that_moved_over_0.3_bonds": 0, "Lowdin_charge_e": 0.96, "moment_added_to_the_cell_muB": 5.0, "guest's_Hirshfeld_moment_muB": 3.45, "charge_correction_eV": 0.06, "atoms": ["Fe 0.00 0.00 0.00", "Si 1.12 -0.79 -1.93", "Si 1.12 -0.79 1.93", "Si -2.23 -0.79 0.00", "Si 0.00 2.37 0.00", "Si 0.01 -0.01 -3.84", "Si 0.01 -0.01 3.85", "Si -3.34 -0.01 -1.91", "Si -1.10 3.15 -1.91", "Si -3.34 -0.01 1.92", "Si -1.10 3.15 1.92", "Si -2.23 -3.14 0.00", "Si 3.33 -0.01 -1.93", "Si 1.12 -3.14 -1.93", "Si 3.33 -0.01 1.94", "Si 2.21 3.15 0.00", "Si 1.12 -3.14 1.94"]}}, "notes_on_the_results": {"doubts": ["So whatever happens over about 5 Å from a core may owe more to the cell than to a lone dislocation."]}, "run_times": ["r²SCAN relaxation of the host alone in the dipole's cell, with a search for lower electronic states, in our DFT code (560 atoms): 302 s on 32 vCPUs (AMD EPYC).", "a search of a defect's sites and shapes, with the learned potential PET-OMat, 2 runs (560 to 576 atoms): 228 to 237 s each on 16 vCPUs (AMD EPYC).", "r²SCAN relaxation of the defect in the dipole's cell, with a search for lower electronic states, in our DFT code, 4 runs (560 atoms): 2,333 to 8,028 s each on 32 vCPUs (Intel Xeon).", "r²SCAN relaxation of the defect in the dipole's cell, with a search for lower electronic states, in our DFT code, 19 runs (560 atoms): 49 to 186 s each on one H100.", "relaxations with a learned potential, and not DFT, 10 runs (560 to 576 atoms): 5 to 10 s each on one shared H100.", "HSE06 single point of the defect in the dipole's cell, with a search for lower electronic states, in our DFT code, 4 runs (560 atoms): 192 to 366 s each on one H100.", "HSE06 single point of the host alone in the dipole's cell, with a search for lower electronic states, in our DFT code (560 atoms): 49 s on one H100.", "r²SCAN relaxation of carriers that the clean core traps, in the dipole's cell, with a search for lower electronic states, in our DFT code, 2 runs (560 atoms): 529 to 591 s each on 32 vCPUs (AMD EPYC).", "dielectric-dependent r²SCAN hybrid single point of the defect in the dipole's cell, with a search for lower electronic states, in our DFT code (560 atoms): 321 s on one H100.", "dielectric-dependent r²SCAN hybrid single point of the host alone in the dipole's cell, with a search for lower electronic states, in our DFT code (560 atoms): 56 s on one H200.", "r²SCAN relaxation of the host alone in the perfect supercell, with a search for lower electronic states, in our DFT code (576 atoms): 321 s on 32 vCPUs (AMD EPYC).", "r²SCAN relaxation of the defect in the perfect supercell, with a search for lower electronic states, in our DFT code, 10 runs (576 atoms): 1,152 to 2,491 s each on 32 vCPUs (AMD EPYC, Intel Xeon).", "HSE06 single point of the defect in the perfect supercell, with a search for lower electronic states, in our DFT code, 4 runs (576 atoms): 175 to 263 s each on one H200.", "HSE06 single point of the host alone in the perfect supercell, with a search for lower electronic states, in our DFT code (576 atoms): 47 s on one H100.", "dielectric-dependent r²SCAN hybrid single point of the defect in the perfect supercell, with a search for lower electronic states, in our DFT code (576 atoms): 203 s on one H200.", "dielectric-dependent r²SCAN hybrid single point of the host alone in the perfect supercell, with a search for lower electronic states, in our DFT code (576 atoms): 56 s on one H200."]}